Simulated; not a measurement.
{"formula": "YSn2Ge", "space_group": "P4/mmm", "property": "Mössbauer parameters", "of": {"nucleus": "119Sn"}, "method": {"name": "r²SCAN", "program": "dft", "known_error": "In our tests its isomer shifts missed 27 measured ones by 0.12 mm/s on average, and its splittings were typically a quarter off, and too large for tin(II)."}, "notes": ["The parameters are for atoms at rest. Velocities are for the γ ray of 23.87 keV. The splitting has the sign of eQVzz, for the excited level's tabulated quadrupole moment Q of −132 mb (Stone, IAEA, INDC(NDS)-0833, 2021).", "The isomer shift is against CaSnO₃ or SnO₂, from the density at the nucleus by a straight line that is fitted to the measured shifts of 27 sites. How well it ranks similar crystals hasn't been tested.", "Spin–orbit coupling is left out, which can move the gradients at and beside Sn. In our tests it moved some heavy elements' by next to nothing, and Bi's in Bi₂Se₃ by over half.", "The remaining notes are on the crystal's structure and ground state.", "r²SCAN puts grey tin, the reference for Sn, about 0.1 eV per atom too far below white tin, the metal (against the real difference in Mehl et al., arXiv:2010.07168). So a metal's formation energy can be about 0.1 eV too high for each Sn atom, as our fit to measured intermetallics also finds, with a wide scatter. That changes its energy above the hull only where elemental Sn is a competing phase."], "structure": {"cell": {"a": 4.447, "c": 4.837}, "sites": [["Y", "1a", 0, 0, 0], ["Sn", "2e", 0, 0.5, 0.5], ["Ge", "1c", 0.5, 0.5, 0]], "relaxed_in": "r²SCAN", "starting_structure": "a calculated one from the Alexandria database"}, "values": {"sites": {"Sn": {"isomer_shift_mm_per_s": 2.42, "quadrupole_splitting_mm_per_s": -1.19, "Vzz_1e21_V_per_m2": 14.3, "asymmetry": 0.04, "Vzz_axis": "at right angles to c"}}}, "ground_state": {"method": "r²SCAN", "program": "dft", "energy_above_hull_meV_per_atom": 150, "magnetic_order": "none"}, "notes_on_the_results": {"notes": ["By Löwdin's projections, Sn's valence shell holds 1.48 s and 2.54 p electrons, of which the p orbital along the axis of Vzz holds 0.73 electrons, and the two across it 0.91 each on average. These counts move charge from anions to cations, so they compare only between sites with like neighbours, and to about 0.03 electron. In our tests an imbalance of under 0.2 electron followed the gradient poorly. In a few test crystals an s electron was worth about +3.6 mm/s of shift, and a p electron −0.4."]}, "run_times": {"this_property": ["r²SCAN single point with electric field gradients (4 atoms, 10,368 k-points): 17 s on 16 vCPUs (AMD EPYC).", "r²SCAN single point with electric field gradients (4 atoms, 3,888 k-points): 21 s on 4 vCPUs (AMD EPYC).", "r²SCAN single point (4 atoms, 2,178 k-points): 18 s on 4 vCPUs (AMD EPYC).", "Together these used 7.1 vCPU-minutes."]}}